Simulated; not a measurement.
{"formula": "RbBaMnS4", "space_group": "P2_1/m", "property": "magnetic ground state among collinear orders", "method": {"name": "r²SCAN+rVV10", "program": "dft", "known_error": "On insulators without a U in our tests, it told rightly whether a magnet has a net moment or is an antiferromagnet in 124 of 135, missed measured ordered moments by 0.4 μB on average, and gave an order to 9 of 22 that really have none. Its competing phases and elements may have used any of our builds. Put on one zero, their energies agreed within 0.13 meV per atom in nine of ten, but about one magnetic run in fifty ended in another state."}, "notes": ["The moments are spins alone, and a site's is that within a sphere whose radius is about 0.4 of its atom's shortest bond.", "Without a U, the gap in r²SCAN+rVV10 of a compound with moments on an open d shell can be several times too narrow."], "caution": "Some of these results are doubtful; see the notes after them.", "structure": {"cell": {"a": 6.542, "b": 6.665, "c": 9.348, "beta": 109.26}, "sites": [["Rb", "2e", 0.1682, 0.25, 0.409], ["Ba", "2e", 0.2807, 0.25, 0.9701], ["Mn", "2e", 0.6708, 0.25, 0.7819], ["S", "2e", 0.822, 0.25, 0.0227], ["S", "2e", 0.8931, 0.25, 0.6651], ["S", "4f", 0.4681, -0.0002, 0.7299]], "relaxed_in": "r²SCAN+rVV10", "starting_structure": "a calculated one from the Alexandria database"}, "values": {"magnetic_order": "ferromagnetic", "kind_of_order_is_decided_in_this_method": true, "net_moment_μB_per_formula_unit": 2.0, "magnetisation_T": 0.12, "site_moments_μB": {"Mn": 1.85}, "list_of_orders": [{"order": "parallel spins", "energy_meV_per_magnetic_atom": 0}, {"order": "spins opposed in half of the Mn–Mn pairs at 5.89 Å, half at 6.01 Å and half at 6.22 Å", "energy_meV_per_magnetic_atom": 1.7}, {"order": "spins opposed in none of the Mn–Mn pairs at 5.89 Å, all at 6.01 Å and none at 6.22 Å", "energy_meV_per_magnetic_atom": 1.7}, {"order": "spins opposed in half of the Mn–Mn pairs at 5.89 Å, half at 6.01 Å and none at 6.22 Å", "energy_meV_per_magnetic_atom": 3.1}, {"order": "spins opposed in all of the Mn–Mn pairs at 5.89 Å, none at 6.01 Å and none at 6.22 Å", "energy_meV_per_magnetic_atom": 4.8}]}, "ground_state": {"method": "r²SCAN+rVV10", "program": "dft", "energy_above_hull_meV_per_atom": 72}, "notes_on_the_results": {"notes": ["By their coarse meshes of k-points, the list's energies can be several meV off.", "This is the lowest state found from 12 collinear starts. The list's distances and energies, per Mn, are from rougher runs with fewer k-points, on the structure relaxed from parallel spins. With the full k-points, and relaxed only where that promised a gain, the best other state lies 1.7 meV per Mn higher. The list leaves out further states, from +5.2 up."]}}